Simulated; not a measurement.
{"material": "amorphous SiO₂/largely crystalline HfO₂ with an oxide layer of 50% B and 50% V", "family": "dipole layers between amorphous silica and largely crystalline hafnia", "design": {"dopant": "B", "codopant": "V", "share": 50}, "added_cations_1e14_per_cm2": {"B": 3.63, "V": 3.63}, "method": "Learned potentials made this structure. NEP89 quenched the two films, and PET-MAD relaxed them, and then, with every mass set to 25 u, melted the middle of the stack at 5000 K, held it at 3200 K for 4.5 ps, cooled it to 1400 K in 9 ps and then to 100 K, and relaxed it. r²SCAN at 500 eV (PAW, Γ point, dipole correction) then relaxed it for up to 12 steps, towards 0.12 eV/Å. Atoms tagged 0 stayed where the potentials put them, and those tagged 2 moved as one body. The undoped stacks' and crystalline oxides' values were calculated beforehand in the DFT code, with the same PAW files. A threshold shift is the vacuum step of a blank, which is the same stack with a layer of HfO₂, less this stack's.", "check_against_measurements": "This method missed its check: for six elements, differences between mean shifts were 0.32 V off, where 0.25 was allowed and predicting no change gives 0.44. That supports a large change's direction, and not its size. The other quantities are unchecked. No measured shift was compared for B. No measured shift was compared for V.", "limits": "There is no silicon channel, gate metal or fixed charge, and the layer was put at the interface by hand. The potentials have no explicit long-range electrostatics. PET-MAD's energies favour large dipoles more than r²SCAN's do, so it probably exaggerates differences between layers. The slab's free faces can set its gap. The melt's height is fixed by an assumed volume for each oxide, which the added thickness mostly repeats.", "note": "This is one small glass. Its step scatters from glass to glass by 0.6 to 1.2 V, depending on the layer, so only the mean of many is a prediction. A state's shares are as the DFT code divides it among the atoms, and another division would give other shares.", "zero_of_the_shifts": "The blank only adds HfO₂ to HfO₂, which should shift nothing, yet its vacuum step lies 0.26 ± 0.05 V from that of the stack with no layer, for an unknown cause. So the zero of these shifts is unsure by about that much, and those from the blank were mostly more negative than the measured ones. This layer's mean shift is negative from the blank and positive from the stack with no layer, so the calculation doesn't show which way it moves a threshold.", "threshold_shift_of_all_cells_V": {"mean": -0.164, "standard_error": 0.074, "cells": 119, "mean_from_the_stack_with_no_layer": 0.111}, "r2SCAN": {"vacuum_step_hafnia_less_silica_eV": -0.254, "slab_gap_eV": 2.501, "highest_filled_state_shares": {"O": 0.95, "Si": 0.02, "Hf": 0.02, "V": 0.01, "B": 0.01}, "lowest_empty_state_shares": {"O": 0.27, "Si": 0.0, "Hf": 0.01, "V": 0.71, "B": 0.01}, "threshold_shift_V": -1.135, "largest_force_left_eV_per_angstrom": 0.853, "dopants": {"B": {"effective_coordination_number": 3.15, "oxygen_bond_angstrom": 1.401, "share_of_its_oxygens_on_Si": 0.15, "share_of_its_oxygens_on_Hf": 0.38}, "V": {"effective_coordination_number": 3.77, "oxygen_bond_angstrom": 1.72, "share_of_its_oxygens_on_Si": 0.07, "share_of_its_oxygens_on_Hf": 0.33}}, "Si_O_Si_bridges": 45, "oxygens_on_one_Si": 5, "O_O_bonds": 0}, "structure_from_the_learned_potentials": {"cell_angstrom": [10.5, 10.5, 29.0], "elements": "O O O Si O O Si Si O O O O O O Si O O Si Si O O O Si O O Si Si Si Si O O O Si Si O O O O O O O O O Si O Si O O O O O O Si Si Si O Si O Si O Si O O Si O Si Si O O O O O O O Hf O O O Hf O O O Hf O O O O Hf Hf Hf O Hf Hf Hf O Hf Hf O Hf O Hf Hf O O O Hf Hf O O O O O Hf O O O Hf O O O Hf Hf O Hf O Hf Hf O O O O O O O O O Hf O O O O O O O V O O O B O O O O O O O V V O O O B B O B V O O", "tags": "001010111011001110000110000011110101011110001100110011000111111100001100212122211211121222112121112111212212211112122212222121111112221122221212111111111111111111111111", "positions_angstrom": [[1.993, 1.491, 8.644], [4.124, 2.274, 7.247], [2.288, 8.086, 12.009], [9.264, 4.665, 5.722], [8.538, 10.303, 10.49], [5.684, 2.677, 5.215], [4.74, 9.976, 9.274], [3.592, 3.957, 10.927], [8.648, 3.078, 9.501], [8.797, 4.752, 7.277], [7.717, 8.06, 11.387], [0.857, 5.685, 9.328], [2.145, 7.383, 7.707], [10.11, 0.345, 8.399], [6.35, 5.119, 10.396], [10.262, 9.082, 11.992], [3.516, 3.695, 9.34], [0.971, 0.713, 7.636], [4.201, 2.12, 5.641], [4.209, 0.537, 5.279], [8.827, 8.846, 5.732], [3.329, 2.546, 11.622], [8.698, 10.418, 8.94], [0.707, 1.694, 6.353], [6.186, 9.282, 5.711], [2.077, 8.446, 6.474], [9.853, 7.606, 6.042], [4.667, 9.713, 6.1], [4.24, 1.219, 11.557], [4.996, 8.375, 11.936], [1.962, 3.725, 14.109], [6.598, 4.601, 8.866], [0.854, 7.152, 8.671], [8.825, 3.607, 11.075], [7.365, 2.613, 7.346], [5.103, 4.47, 11.191], [4.688, 10.034, 7.688], [3.563, 9.031, 9.874], [0.259, 6.503, 11.711], [0.754, 8.271, 9.823], [3.264, 10.484, 11.988], [10.065, 7.369, 7.668], [2.804, 2.816, 5.068], [7.881, 3.848, 8.264], [4.671, 0.939, 9.968], [7.654, 9.004, 14.844], [1.689, 9.894, 7.079], [1.978, 3.761, 7.345], [10.392, 4.01, 11.156], [5.973, 6.66, 10.177], [3.549, 8.567, 5.799], [7.71, 10.076, 7.735], [3.525, 8.971, 11.522], [0.876, 5.243, 10.91], [2.926, 2.761, 8.214], [8.186, 3.61, 5.049], [1.425, 3.113, 5.96], [6.128, 9.243, 9.721], [8.674, 9.257, 11.892], [8.258, 9.524, 13.386], [6.186, 8.082, 10.859], [5.5, 1.242, 12.503], [6.132, 9.489, 14.641], [0.79, 7.994, 11.443], [9.304, 6.249, 5.306], [7.235, 2.443, 5.724], [7.643, 9.903, 6.125], [7.726, 0.898, 5.433], [7.757, 4.849, 11.166], [2.411, 4.976, 11.338], [0.268, 4.088, 5.389], [0.856, 7.983, 5.49], [8.249, 4.912, 23.898], [6.922, 5.184, 19.584], [1.704, 3.16, 23.522], [6.939, 8.175, 19.681], [8.246, 1.413, 23.894], [0.233, 10.161, 22.137], [9.619, 8.41, 22.423], [4.065, 1.498, 20.274], [1.503, 1.382, 19.929], [0.231, 3.162, 22.135], [5.38, 4.865, 18.335], [1.518, 2.048, 15.719], [9.428, 4.876, 20.26], [2.956, 10.168, 21.939], [4.068, 8.43, 20.375], [1.705, 10.161, 23.524], [1.705, 6.659, 23.518], [6.956, 6.66, 23.526], [5.24, 6.937, 14.874], [2.577, 3.107, 19.723], [4.371, 8.412, 22.421], [0.154, 8.273, 18.381], [2.999, 8.413, 23.89], [8.109, 10.063, 19.823], [5.247, 8.744, 18.745], [3.828, 10.239, 18.354], [6.952, 3.16, 23.523], [1.68, 6.673, 17.914], [8.166, 3.255, 19.659], [0.209, 4.875, 18.359], [0.556, 1.412, 23.95], [3.968, 3.308, 18.216], [3.0, 4.91, 23.889], [9.619, 1.411, 22.423], [5.162, 0.825, 14.496], [5.808, 8.414, 23.951], [5.481, 3.16, 22.133], [9.109, 9.665, 18.178], [4.146, 4.934, 20.256], [7.535, 7.401, 15.296], [2.625, 10.329, 19.937], [2.958, 6.662, 21.935], [9.243, 3.48, 18.024], [5.484, 6.662, 22.136], [4.366, 1.41, 22.423], [0.558, 4.913, 23.948], [1.613, 4.987, 19.875], [8.207, 10.161, 21.94], [6.954, 10.161, 23.523], [9.617, 4.911, 22.423], [8.25, 8.411, 23.896], [5.063, 1.509, 18.264], [0.558, 8.408, 23.949], [2.916, 6.62, 19.829], [8.225, 6.649, 19.866], [3.045, 7.901, 16.376], [1.641, 8.536, 19.692], [3.478, 1.926, 14.374], [4.431, 6.733, 18.485], [8.206, 6.661, 21.94], [0.234, 6.66, 22.129], [5.807, 4.911, 23.948], [6.357, 0.062, 19.042], [9.445, 8.401, 20.312], [4.37, 4.91, 22.419], [5.805, 1.41, 23.949], [2.952, 3.156, 21.936], [2.998, 1.412, 23.899], [1.224, 3.152, 18.081], [8.203, 3.164, 21.939], [6.471, 2.935, 18.671], [5.486, 10.162, 22.13], [0.054, 2.455, 16.579], [9.54, 2.791, 15.219], [1.205, 6.393, 14.297], [2.926, 5.523, 16.245], [6.407, 6.633, 15.661], [5.271, 1.35, 16.401], [8.571, 9.813, 15.862], [0.298, 4.784, 16.283], [7.133, 1.558, 14.506], [6.289, 5.743, 16.696], [7.357, 4.15, 14.155], [10.001, 0.953, 16.981], [1.565, 5.105, 15.137], [4.519, 8.429, 15.46], [9.496, 6.627, 18.286], [0.293, 9.205, 16.684], [8.57, 2.537, 12.233], [2.365, 2.528, 14.708], [9.598, 9.98, 16.791], [5.532, 8.687, 16.828], [2.605, 6.723, 16.833], [8.142, 2.782, 14.022], [3.781, 9.667, 14.607], [8.867, 1.414, 20.198]]}, "structure_after_r2SCAN": {"cell_angstrom": [10.5, 10.5, 29.0], "elements": "O O O Si O O Si Si O O O O O O Si O O Si Si O O O Si O O Si Si Si Si O O O Si Si O O O O O O O O O Si O Si O O O O O O Si Si Si O Si O Si O Si O O Si O Si Si O O O O O O O Hf O O O Hf O O O Hf O O O O Hf Hf Hf O Hf Hf Hf O Hf Hf O Hf O Hf Hf O O O Hf Hf O O O O O Hf O O O Hf O O O Hf Hf O Hf O Hf Hf O O O O O O O O O Hf O O O O O O O V O O O B O O O O O O O V V O O O B B O B V O O", "tags": "001010111011001110000110000011110101011110001100110011000111111100001100212122211211121222112121112111212212211112122212222121111112221122221212111111111111111111111111", "positions_angstrom": [[1.993, 1.491, 8.644], [4.124, 2.274, 7.247], [2.184, 8.24, 12.008], [9.264, 4.665, 5.722], [8.509, 10.373, 10.491], [5.684, 2.677, 5.215], [4.728, 10.029, 9.286], [3.651, 3.998, 10.882], [8.628, 3.079, 9.52], [8.797, 4.752, 7.277], [7.559, 8.289, 11.697], [0.897, 5.69, 9.304], [2.145, 7.383, 7.707], [10.11, 0.345, 8.399], [6.409, 5.19, 10.342], [10.121, 9.058, 12.039], [3.553, 3.721, 9.297], [0.971, 0.713, 7.636], [4.201, 2.12, 5.641], [4.209, 0.537, 5.279], [8.827, 8.846, 5.732], [3.275, 2.592, 11.539], [8.691, 10.444, 8.944], [0.707, 1.694, 6.353], [6.186, 9.282, 5.711], [2.077, 8.446, 6.474], [9.853, 7.606, 6.042], [4.667, 9.713, 6.1], [4.28, 1.322, 11.572], [4.868, 8.348, 11.944], [1.88, 4.941, 14.097], [6.6, 4.653, 8.809], [0.854, 7.152, 8.671], [8.905, 3.723, 11.042], [7.365, 2.613, 7.346], [5.178, 4.494, 11.128], [4.688, 10.034, 7.688], [3.497, 9.144, 9.875], [0.299, 6.474, 11.727], [0.675, 8.25, 9.845], [3.373, 10.559, 12.048], [10.065, 7.369, 7.668], [2.804, 2.816, 5.068], [7.881, 3.848, 8.264], [4.715, 0.992, 9.984], [7.705, 10.109, 14.944], [1.689, 9.894, 7.079], [1.978, 3.761, 7.345], [10.501, 4.001, 11.036], [6.069, 6.744, 10.218], [3.549, 8.567, 5.799], [7.71, 10.076, 7.735], [3.461, 9.054, 11.519], [0.958, 5.268, 10.883], [2.926, 2.761, 8.214], [8.186, 3.61, 5.049], [1.425, 3.113, 5.96], [6.088, 9.275, 9.776], [8.589, 9.486, 12.001], [8.26, 10.189, 13.373], [6.136, 8.153, 10.959], [5.481, 1.63, 12.528], [6.231, 10.735, 14.82], [0.687, 8.014, 11.484], [9.304, 6.249, 5.306], [7.235, 2.443, 5.724], [7.643, 9.903, 6.125], [7.726, 0.898, 5.433], [7.873, 4.992, 11.006], [2.507, 5.065, 11.274], [0.268, 4.088, 5.389], [0.856, 7.983, 5.49], [8.136, 6.096, 24.024], [6.835, 6.357, 19.751], [1.592, 4.343, 23.648], [6.888, 9.356, 19.789], [8.133, 2.596, 24.02], [0.12, 11.344, 22.263], [9.506, 9.593, 22.549], [3.983, 2.688, 20.399], [1.432, 2.58, 20.056], [0.118, 4.345, 22.261], [5.312, 6.025, 18.501], [1.757, 3.238, 15.739], [9.34, 6.052, 20.395], [2.843, 11.351, 22.065], [3.968, 9.608, 20.504], [1.592, 11.344, 23.65], [1.592, 7.842, 23.644], [6.843, 7.843, 23.652], [5.239, 8.188, 15.065], [2.528, 4.288, 19.86], [4.258, 9.596, 22.547], [0.066, 9.406, 18.498], [2.886, 9.596, 24.016], [8.078, 11.244, 19.898], [5.181, 9.926, 18.904], [3.767, 11.416, 18.507], [6.839, 4.343, 23.649], [1.622, 7.859, 17.973], [8.078, 4.422, 19.808], [0.076, 5.985, 18.435], [0.443, 2.594, 24.076], [3.895, 4.482, 18.329], [2.886, 6.093, 24.015], [9.506, 2.594, 22.549], [5.198, 2.066, 14.57], [5.695, 9.597, 24.077], [5.368, 4.342, 22.259], [9.064, 10.86, 18.208], [4.04, 6.094, 20.382], [7.532, 8.569, 15.552], [2.533, 11.506, 20.06], [2.845, 7.845, 22.061], [9.171, 4.588, 18.204], [5.371, 7.845, 22.262], [4.254, 2.593, 22.549], [0.445, 6.096, 24.074], [1.519, 6.145, 19.917], [8.094, 11.344, 22.066], [6.841, 11.344, 23.649], [9.504, 6.094, 22.549], [8.136, 9.594, 24.022], [4.999, 2.672, 18.387], [0.445, 9.591, 24.075], [2.82, 7.801, 19.929], [8.146, 7.814, 19.996], [3.073, 9.155, 16.548], [1.557, 9.709, 19.799], [3.646, 3.332, 14.27], [4.365, 7.904, 18.635], [8.093, 7.844, 22.066], [0.121, 7.843, 22.255], [5.694, 6.094, 24.074], [6.296, 1.249, 19.202], [9.372, 9.577, 20.411], [4.257, 6.094, 22.545], [5.692, 2.593, 24.075], [2.839, 4.339, 22.062], [2.885, 2.595, 24.024], [1.194, 4.269, 18.121], [8.09, 4.347, 22.065], [6.393, 4.113, 18.798], [5.372, 11.345, 22.256], [0.296, 3.523, 16.649], [9.679, 3.684, 15.29], [0.672, 7.494, 14.285], [2.669, 6.875, 16.078], [6.373, 7.842, 15.872], [5.182, 2.42, 16.531], [8.708, 11.041, 15.795], [0.196, 5.816, 16.361], [6.925, 3.144, 14.576], [6.222, 6.905, 16.858], [8.176, 5.325, 13.734], [10.3, 2.0, 17.075], [1.299, 6.288, 15.101], [4.549, 9.704, 15.641], [9.422, 7.753, 18.405], [0.269, 10.205, 16.753], [8.661, 2.912, 12.397], [2.48, 3.813, 14.674], [9.672, 11.106, 16.821], [5.567, 9.918, 17.006], [2.482, 7.992, 16.853], [8.399, 3.77, 14.023], [3.812, 10.942, 14.794], [8.797, 2.583, 20.338]]}, "run_times": ["melt and quench of 2 cells with the learned potential PET-MAD, 64 runs (168 atoms): 3,073 to 8,856 s each on 4 vCPUs (AMD EPYC, Intel Xeon).", "r²SCAN relaxation, 128 runs (168 atoms): 133 to 904 s each on 16 vCPUs (AMD EPYC, Intel Xeon).", "HSE06 single point, 4 runs (168 atoms): 426 to 1,150 s each on 16 vCPUs (AMD EPYC, Intel Xeon)."]}